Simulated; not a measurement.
{"material": "amorphous SiO₂/largely crystalline HfO₂ with an oxide layer of 75% Mo and 25% Gd", "family": "dipole layers between amorphous silica and largely crystalline hafnia", "design": {"dopant": "Mo", "codopant": "Gd", "share": 25}, "added_cations_1e14_per_cm2": {"Gd": 1.81, "Mo": 5.44}, "method": "Learned potentials made this structure. NEP89 quenched the two films, and PET-MAD relaxed them, and then, with every mass set to 25 u, melted the middle of the stack at 5000 K, held it at 3200 K for 4.5 ps, cooled it to 1400 K in 9 ps and then to 100 K, and relaxed it. r²SCAN in VASP at 420 eV (PAW, Γ point, dipole correction) then relaxed it for up to 12 steps, towards 0.12 eV/Å. Atoms tagged 0 stayed where the potentials put them, and those tagged 2 moved as one body. A threshold shift is the vacuum step of a blank, which is the same stack with a layer of HfO₂, less this stack's. The learned potential is poor for open 4f shells, so it melted Y in place of Gd, and only the DFT relaxation tells the two apart. There Gd is trivalent, with its 4f electrons held in the core, so their levels are left out of the gap. Our DFT code has no PAW file of Eu, Gd or Yb with 4f in the core, so VASP calculated these cells. The undoped ones are our DFT code's.", "check_against_measurements": "This method missed its check: for six elements, differences between mean shifts were 0.32 V off, where 0.25 was allowed and predicting no change gives 0.44. That supports a large change's direction, and not its size. The other quantities are unchecked. Measured with Gd alone, in other stacks: about −0.35 V from a cap of unknown dose, though +0.11 V without the gate's silicon overlayer (Caraveo-Frescas et al., Applied Physics Letters, 2012). No measured shift was compared for Mo.", "limits": "There is no silicon channel, gate metal or fixed charge, and the layer was put at the interface by hand. The potentials have no explicit long-range electrostatics. PET-MAD's energies favour large dipoles more than r²SCAN's do, so it probably exaggerates differences between layers. The slab's free faces can set its gap. The melt's height is fixed by an assumed volume for each oxide, which the added thickness mostly repeats.", "note": "This is one small glass. Its step scatters from glass to glass by 0.6 to 1.2 V, depending on the layer, so only the mean of many is a prediction. A state's shares are of its weight inside VASP's PAW spheres, and another division would give other shares.", "zero_of_the_shifts": "The blank only adds HfO₂ to HfO₂, which should shift nothing, yet its vacuum step lies 0.26 ± 0.05 V from that of the stack with no layer, for an unknown cause. So the zero of these shifts is unsure by about that much, and those from the blank were mostly more negative than the measured ones.", "threshold_shift_of_all_cells_V": {"mean": -0.372, "standard_error": 0.076, "cells": 127, "mean_from_the_stack_with_no_layer": -0.111}, "r2SCAN": {"vacuum_step_hafnia_less_silica_eV": -2.237, "slab_gap_eV": 2.771, "highest_filled_state_shares": {"Si": 0.0, "O": 1.0, "Hf": 0.0, "Mo": 0.0, "Gd": 0.0}, "lowest_empty_state_shares": {"Si": 0.0, "O": 0.22, "Hf": 0.03, "Mo": 0.73, "Gd": 0.03}, "threshold_shift_V": 0.845, "largest_force_left_eV_per_angstrom": 0.205, "dopants": {"Gd": {"effective_coordination_number": 6.13, "oxygen_bond_angstrom": 2.317, "share_of_its_oxygens_on_Si": 0.0, "share_of_its_oxygens_on_Hf": 0.54}, "Mo": {"effective_coordination_number": 3.9, "oxygen_bond_angstrom": 1.791, "share_of_its_oxygens_on_Si": 0.08, "share_of_its_oxygens_on_Hf": 0.33}}, "Si_O_Si_bridges": 47, "oxygens_on_one_Si": 2, "O_O_bonds": 0}, "structure_from_the_learned_potentials": {"cell_angstrom": [10.5, 10.5, 30.0], "elements": "Si O O O O O O O O O Si Si O Si O O O O O Si O O Si Si Si O O Si O O O O O Si Si Si Si O O O Si O Si O O Si O Si O O O O O O O Si Si O O Si O Si Si O O Si O O O O O Si Hf Hf O Hf Hf O O O Hf O Hf O O O O O O O O O O O Hf Hf O O O O O O O O O O O Hf O O O Hf O Hf Hf O Hf O O Hf O Hf Hf O O Hf O O Hf O O Hf Hf O Hf O O O Hf O Hf O O Hf O O O O O Mo O Gd O O Mo O O O O O Mo Mo O O O O Mo O Gd Mo O O O", "tags": "01001000000011111010000110011010001111010101011010101011001001100001111011121212221222222221112211222112122112121211121212221112211121211112122111111111111111111111111111111", "positions_angstrom": [[1.001, 0.464, 6.035], [0.857, 9.27, 9.733], [0.733, 9.462, 5.408], [10.414, 1.648, 5.693], [2.869, 8.722, 11.507], [9.079, 9.995, 8.372], [3.467, 5.588, 7.247], [7.79, 6.24, 5.047], [2.524, 7.428, 5.422], [0.857, 7.606, 7.36], [3.625, 1.691, 6.498], [9.263, 5.832, 5.629], [0.737, 8.258, 16.924], [4.251, 9.508, 11.357], [5.948, 2.252, 12.127], [7.782, 3.932, 12.0], [7.255, 6.538, 11.433], [1.061, 4.887, 7.596], [1.016, 0.014, 11.993], [0.24, 6.236, 7.989], [2.949, 3.075, 6.985], [9.174, 3.035, 7.726], [0.988, 7.881, 5.757], [8.169, 5.234, 11.129], [2.418, 3.865, 10.912], [4.939, 6.402, 5.098], [7.831, 2.153, 5.669], [0.498, 1.457, 11.412], [0.29, 6.398, 9.569], [4.55, 7.909, 7.179], [4.749, 1.845, 9.883], [6.599, 3.22, 7.726], [0.977, 0.293, 7.64], [2.572, 4.368, 7.859], [7.411, 2.429, 11.516], [0.042, 10.419, 8.925], [0.494, 6.232, 11.167], [7.487, 8.947, 10.207], [10.41, 6.859, 5.037], [8.252, 9.034, 15.749], [3.802, 6.824, 6.214], [7.659, 2.326, 9.922], [9.294, 2.764, 6.103], [8.095, 4.796, 9.533], [5.089, 1.95, 5.831], [6.475, 7.789, 10.774], [2.918, 4.205, 9.412], [7.906, 3.385, 8.703], [1.476, 2.57, 10.787], [3.947, 0.714, 7.732], [4.08, 0.484, 12.039], [9.305, 6.053, 7.254], [10.208, 1.067, 10.035], [6.349, 5.993, 7.208], [1.727, 5.214, 11.49], [4.528, 1.958, 11.492], [7.565, 9.588, 8.702], [6.233, 4.165, 5.272], [0.606, 7.712, 11.82], [6.339, 5.727, 5.602], [6.504, 0.295, 8.477], [4.965, 0.546, 8.941], [1.313, 9.072, 11.282], [2.498, 0.951, 5.587], [7.126, 8.416, 7.683], [6.422, 2.822, 6.139], [9.533, 4.225, 5.377], [9.642, 5.556, 11.676], [5.671, 7.167, 9.499], [3.628, 3.27, 11.817], [4.517, 9.747, 9.774], [5.906, 7.376, 7.914], [1.837, 2.719, 20.892], [8.882, 2.689, 20.849], [7.147, 1.588, 21.0], [8.832, 7.014, 24.534], [5.372, 7.963, 20.827], [1.828, 8.269, 22.95], [3.608, 9.367, 21.296], [1.831, 0.294, 23.145], [3.581, 9.681, 23.434], [5.33, 8.269, 22.952], [7.015, 5.316, 19.572], [0.084, 5.865, 24.958], [3.581, 3.058, 24.905], [8.831, 5.542, 23.148], [0.081, 8.304, 24.907], [5.329, 3.018, 22.949], [7.077, 3.057, 24.904], [7.08, 8.307, 24.91], [3.582, 0.618, 24.958], [8.922, 9.231, 19.143], [3.419, 4.154, 21.2], [1.839, 6.394, 19.414], [3.581, 4.429, 23.434], [0.081, 9.679, 23.436], [0.1, 4.118, 21.258], [8.477, 6.12, 15.552], [0.082, 3.056, 24.903], [7.08, 0.617, 24.963], [1.831, 3.019, 22.949], [9.873, 0.481, 14.778], [1.825, 9.291, 19.378], [3.582, 5.867, 24.961], [3.134, 7.93, 16.922], [8.83, 8.269, 22.952], [5.333, 0.293, 23.144], [0.104, 0.034, 19.594], [5.616, 5.875, 14.996], [5.33, 5.543, 23.145], [1.479, 3.704, 19.059], [7.08, 9.68, 23.438], [2.278, 9.943, 15.112], [1.832, 7.014, 24.532], [5.34, 2.681, 20.851], [5.43, 9.456, 15.607], [7.054, 0.141, 19.522], [8.83, 0.293, 23.149], [5.349, 1.3, 19.338], [5.332, 1.764, 24.532], [3.626, 6.871, 21.056], [8.831, 1.765, 24.534], [5.33, 7.014, 24.534], [7.079, 5.868, 24.958], [1.914, 1.331, 19.33], [3.7, 0.089, 19.644], [5.302, 4.042, 19.418], [0.082, 0.617, 24.959], [1.832, 1.766, 24.532], [7.108, 6.83, 21.044], [0.028, 9.368, 21.271], [1.847, 7.914, 20.854], [7.079, 4.43, 23.434], [0.098, 1.535, 21.043], [0.082, 4.43, 23.433], [3.584, 1.597, 21.116], [7.123, 4.132, 21.261], [5.353, 6.523, 19.302], [8.808, 7.971, 20.818], [1.834, 5.544, 23.142], [0.029, 5.376, 19.548], [3.577, 8.308, 24.904], [8.83, 3.018, 22.95], [3.7, 5.418, 19.552], [10.447, 3.003, 16.958], [7.198, 0.869, 14.494], [5.396, 9.327, 19.351], [5.469, 8.528, 11.829], [7.134, 0.673, 17.384], [6.838, 5.922, 16.172], [10.433, 2.249, 12.738], [9.169, 7.612, 17.179], [0.023, 6.843, 21.017], [0.222, 5.814, 17.485], [1.389, 2.278, 17.627], [0.749, 0.44, 17.422], [6.984, 4.515, 17.429], [3.43, 0.044, 17.573], [1.791, 6.068, 15.211], [8.611, 2.946, 15.054], [1.896, 6.434, 16.834], [6.932, 10.195, 15.798], [8.786, 6.522, 19.183], [7.173, 9.399, 21.229], [6.822, 7.327, 17.245], [8.915, 1.34, 19.16], [9.065, 1.677, 13.92], [8.823, 3.966, 19.255], [8.304, 2.725, 17.347], [2.204, 9.538, 16.731], [3.156, 5.332, 17.507], [8.251, 1.25, 12.236], [2.636, 2.597, 16.565]]}, "structure_after_r2SCAN": {"cell_angstrom": [10.5, 10.5, 30.0], "elements": "Si O O O O O O O O O Si Si O Si O O O O O Si O O Si Si Si O O Si O O O O O Si Si Si Si O O O Si O Si O O Si O Si O O O O O O O Si Si O O Si O Si Si O O Si O O O O O Si Hf Hf O Hf Hf O O O Hf O Hf O O O O O O O O O O O Hf Hf O O O O O O O O O O O Hf O O O Hf O Hf Hf O Hf O O Hf O Hf Hf O O Hf O O Hf O O Hf Hf O Hf O O O Hf O Hf O O Hf O O O O O Mo O Gd O O Mo O O O O O Mo Mo O O O O Mo O Gd Mo O O O", "tags": "01001000000011111010000110011010001111010101011010101011001001100001111011121212221222222221112211222112122112121211121212221112211121211112122111111111111111111111111111111", "positions_angstrom": [[1.001, 0.464, 6.035], [0.826, 9.212, 9.717], [0.733, 9.462, 5.408], [10.414, 1.648, 5.693], [2.877, 8.647, 11.429], [9.079, 9.995, 8.372], [3.467, 5.588, 7.247], [7.79, 6.24, 5.047], [2.524, 7.428, 5.422], [0.857, 7.606, 7.36], [3.625, 1.691, 6.498], [9.263, 5.832, 5.629], [1.278, 7.622, 16.993], [4.241, 9.476, 11.33], [6.01, 2.07, 12.146], [7.738, 3.891, 12.002], [7.258, 6.525, 11.441], [1.061, 4.887, 7.596], [1.028, -0.092, 11.989], [0.24, 6.236, 7.989], [2.949, 3.075, 6.985], [9.174, 3.035, 7.726], [0.988, 7.881, 5.757], [8.143, 5.199, 11.14], [2.49, 3.817, 10.921], [4.939, 6.402, 5.098], [7.831, 2.153, 5.669], [0.605, 1.377, 11.407], [0.287, 6.359, 9.577], [4.55, 7.909, 7.179], [4.773, 1.832, 9.886], [6.599, 3.22, 7.726], [0.977, 0.293, 7.64], [2.572, 4.368, 7.859], [7.456, 2.366, 11.531], [0.05, 10.395, 8.917], [0.487, 6.148, 11.168], [7.493, 8.937, 10.206], [10.41, 6.859, 5.037], [8.769, 8.504, 15.722], [3.802, 6.824, 6.214], [7.708, 2.307, 9.93], [9.294, 2.764, 6.103], [8.075, 4.788, 9.542], [5.089, 1.95, 5.831], [6.482, 7.777, 10.774], [2.919, 4.195, 9.412], [7.906, 3.385, 8.703], [1.65, 2.443, 10.823], [3.947, 0.714, 7.732], [4.03, 0.456, 12.006], [9.305, 6.053, 7.254], [10.282, 1.055, 10.037], [6.349, 5.993, 7.208], [1.706, 5.113, 11.508], [4.57, 1.919, 11.496], [7.565, 9.588, 8.702], [6.233, 4.165, 5.272], [0.621, 7.628, 11.822], [6.339, 5.727, 5.602], [6.504, 0.295, 8.477], [4.967, 0.539, 8.933], [1.314, 8.978, 11.25], [2.498, 0.951, 5.587], [7.126, 8.416, 7.683], [6.422, 2.822, 6.139], [9.533, 4.225, 5.377], [9.628, 5.488, 11.682], [5.679, 7.159, 9.5], [3.751, 3.293, 11.808], [4.526, 9.731, 9.757], [5.906, 7.376, 7.914], [2.334, 2.073, 20.929], [9.391, 2.038, 20.894], [7.653, 0.946, 21.042], [9.342, 6.332, 24.564], [5.88, 7.313, 20.87], [2.339, 7.586, 22.979], [4.111, 8.705, 21.341], [2.342, -0.389, 23.174], [4.091, 8.998, 23.463], [5.841, 7.586, 22.981], [7.529, 4.681, 19.641], [0.595, 5.182, 24.987], [4.091, 2.375, 24.934], [9.342, 4.859, 23.178], [0.592, 7.622, 24.936], [5.84, 2.336, 22.978], [7.588, 2.374, 24.934], [7.591, 7.624, 24.939], [4.093, -0.065, 24.988], [9.437, 8.593, 19.198], [3.919, 3.495, 21.238], [2.355, 5.735, 19.506], [4.092, 3.747, 23.463], [0.592, 8.997, 23.466], [0.607, 3.467, 21.301], [9.013, 5.515, 15.62], [0.592, 2.374, 24.932], [7.591, -0.065, 24.992], [2.342, 2.337, 22.978], [10.175, 0.246, 14.692], [2.329, 8.644, 19.444], [4.092, 5.184, 24.99], [3.678, 7.287, 16.976], [9.341, 7.586, 22.981], [5.844, -0.389, 23.174], [0.605, -0.605, 19.657], [6.187, 5.176, 14.968], [5.84, 4.861, 23.175], [1.951, 3.049, 19.104], [7.591, 8.997, 23.468], [2.796, 9.329, 15.194], [2.343, 6.331, 24.561], [5.846, 2.027, 20.898], [5.928, 8.808, 15.64], [7.553, -0.498, 19.579], [9.341, -0.39, 23.179], [5.853, 0.657, 19.402], [5.842, 1.082, 24.562], [4.146, 6.224, 21.106], [9.341, 1.082, 24.563], [5.841, 6.332, 24.564], [7.59, 5.185, 24.988], [2.411, 0.683, 19.392], [4.201, -0.548, 19.71], [5.817, 3.409, 19.494], [0.592, -0.066, 24.988], [2.343, 1.084, 24.561], [7.617, 6.186, 21.098], [0.533, 8.715, 21.317], [2.356, 7.257, 20.899], [7.59, 3.748, 23.463], [0.606, 0.889, 21.094], [0.593, 3.748, 23.462], [4.087, 0.952, 21.157], [7.642, 3.473, 21.314], [5.872, 5.888, 19.354], [9.314, 7.323, 20.853], [2.344, 4.862, 23.171], [0.529, 4.741, 19.585], [4.088, 7.625, 24.933], [9.341, 2.336, 22.979], [4.226, 4.781, 19.618], [10.901, 2.349, 16.986], [7.539, 0.388, 14.569], [5.898, 8.694, 19.42], [5.466, 8.517, 11.82], [7.614, 0.004, 17.455], [7.353, 5.293, 16.198], [10.544, 2.153, 12.747], [9.67, 7.033, 17.195], [0.52, 6.203, 21.042], [0.755, 5.189, 17.556], [1.849, 1.634, 17.676], [1.248, -0.209, 17.486], [7.476, 3.95, 17.535], [3.949, -0.586, 17.655], [2.36, 5.446, 15.279], [8.819, 2.638, 15.149], [2.434, 5.808, 16.908], [7.402, 9.613, 15.811], [9.278, 5.884, 19.231], [7.683, 8.744, 21.271], [7.279, 6.738, 17.212], [9.42, 0.688, 19.238], [9.25, 1.439, 13.927], [9.324, 3.327, 19.316], [8.742, 2.109, 17.395], [2.733, 8.895, 16.807], [3.672, 4.68, 17.597], [8.331, 1.206, 12.265], [3.118, 1.934, 16.629]]}, "run_times": ["melt and quench of 2 cells with the learned potential PET-MAD, 64 runs (173 atoms): 2,677 to 6,083 s each on 4 vCPUs (AMD EPYC, Intel Xeon).", "r²SCAN relaxation in VASP, 128 runs (173 atoms): 1,698 to 10,120 s each on 16 vCPUs (AMD EPYC, Intel Xeon).", "HSE06 single point in VASP, 4 runs (173 atoms): 1,449 to 2,208 s each on 16 vCPUs (AMD EPYC, Intel Xeon)."]}